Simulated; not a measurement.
{"material": "amorphous Hf₀.₈Ta₀.₂O₁.₂₈N₀.₅₅ on 4H-SiC", "family": "amorphous insulators on GaN and silicon carbide", "design": {"channel": "4H-SiC", "host": "Hf", "guest": "Ta", "share": 0.2, "nitrogen": 0.3}, "what": "one cell of amorphous Hf₀.₈Ta₀.₂O₁.₂₈N₀.₅₅", "formula": "Hf28Ta7N19O45", "method": "Quenched from the melt with the learned potential PET-MAD, which also gave the vibrations, and relaxed with its cell in r²SCAN (our DFT code). The gap with vibrations is from one snapshot, so its difference from the gap at rest is noisy. A gap is at Γ. It passes over one filled level for every 20 anions, and up to as many empty ones that are spread over fewer than ten atoms. The optical permittivity is from r²SCAN in VASP.", "check_against_measurements": {"summary": "Barriers for holes were compared with 18 photoemission values from three groups, mostly of simple oxides on GaN. A change of insulator within one group's values was 0.63 eV off, against 1.03 eV for predicting no change, but among the metal oxides alone it was hardly better than predicting no change. Barriers for electrons failed the same check (1.6 eV off, no better than no change), and oxynitrides, the interface's own dipole and the other properties are unchecked.", "properties": {"barrier for holes": {"bar": "missed, with an error in a change of 0.63 eV, where 0.5 was allowed and predicting no change gives 1.03", "least_change_taken_as_resolved": "0.65 eV"}}, "failed": {"barrier for electrons": "an error in a change of 1.63 eV, against a bar of 0.50 and 1.60 for predicting no change"}}, "known_limit": "Against 12 measured cases on GaN and SiC, ten of this method's conduction edges were within about 0.8 eV, as often high as low. MgO's was about 3 eV too low, and that of an oxide of Al and Ti 1.5 eV too high. So a change in the barrier for electrons between insulators was no better than predicting none.", "caveats": ["By our own rule, a cell is partly crystallised if its cations' strongest Bragg peak is over half a perfect crystal's. Glassy ones have 0.15 to 0.4 of it, and some lie between.", "The hybrid's gaps of these glasses can miss those of real films by about 2 eV either way. Silica's is 9.9 eV against a measured 8.9 (Afanas'ev and Stesmans, 2000), and MgO's barriers on GaN are 2.3 eV for holes and 0.1 for electrons, against a measured 1.2 and 2.8 (Supardan and colleagues, 2019)."], "quench_ps": 13.8, "partly_crystallised": true, "density_g_cm3": 9.523, "optical_permittivity_zz": 5.107, "gap_ev": {"r2scan": 3.234, "hse06": 4.053, "dielectric_dependent_pbe0": 4.376, "dielectric_dependent_pbe0_with_vibrations": 4.192}, "cations": {"Hf": {"anions_around": 6.714, "median_bond_angstrom": 2.148}, "Ta": {"anions_around": 5.571, "median_bond_angstrom": 2.006}}, "largest_force_left_ev_angstrom": 0.028, "structure_from_learned_potential": {"lattice_angstrom": [[10.817, 0.0, 0.0], [0.0, 10.817, 0.0], [0.0, 0.0, 10.817]], "sites_fractional": [["O", 0.9472, 0.2617, 0.2769], ["Hf", 0.9428, 0.8924, 0.2848], ["Hf", 0.2275, 0.9586, 0.4573], ["Hf", 0.4293, 0.6807, 0.9209], ["O", 0.5649, 0.2367, 0.5342], ["N", 0.9133, 0.867, 0.6513], ["O", 0.0647, 0.7809, 0.1505], ["Hf", 0.7545, 0.8979, 0.543], ["Hf", 0.1396, 0.8283, 0.9807], ["Ta", 0.6505, 0.3459, 0.4424], ["O", 0.5002, 0.4111, 0.361], ["N", 0.1729, 0.1259, 0.7612], ["Hf", 0.0227, 0.7539, 0.5378], ["Hf", 0.3023, 0.758, 0.6621], ["O", 0.0303, 0.6806, 0.9009], ["O", 0.4096, 0.0675, 0.9709], ["O", 0.8115, 0.2742, 0.5212], ["O", 0.7917, 0.9156, 0.1762], ["Hf", 0.358, 0.519, 0.4335], ["N", 0.0039, 0.9309, 0.8834], ["Hf", 0.4049, 0.9376, 0.1059], ["Hf", 0.8609, 0.7711, 0.8355], ["O", 0.9836, 0.4219, 0.7516], ["O", 0.5847, 0.9915, 0.4215], ["N", 0.9421, 0.5639, 0.2454], ["O", 0.3192, 0.1192, 0.4737], ["O", 0.6399, 0.1079, 0.8857], ["Ta", 0.8704, 0.3013, 0.696], ["O", 0.3181, 0.8929, 0.2879], ["Hf", 0.8343, 0.0816, 0.927], ["N", 0.838, 0.0312, 0.4059], ["O", 0.2106, 0.4114, 0.6886], ["Hf", 0.1024, 0.4845, 0.5394], ["O", 0.9398, 0.5752, 0.5208], ["O", 0.4091, 0.5728, 0.603], ["N", 0.8094, 0.6732, 0.0017], ["N", 0.867, 0.7833, 0.4134], ["Hf", 0.1182, 0.5268, 0.8296], ["O", 0.5567, 0.8815, 0.2167], ["O", 0.9649, 0.1589, 0.0317], ["N", 0.5241, 0.8456, 0.9818], ["O", 0.4771, 0.7555, 0.7496], ["Hf", 0.5861, 0.9298, 0.8174], ["O", 0.2039, 0.9895, 0.0654], ["O", 0.028, 0.3036, 0.5461], ["N", 0.8521, 0.4277, 0.0283], ["Hf", 0.2287, 0.7248, 0.2651], ["O", 0.2309, 0.2614, 0.1299], ["O", 0.3722, 0.4851, 0.1479], ["Hf", 0.6766, 0.7807, 0.0888], ["O", 0.63, 0.753, 0.5067], ["N", 0.4191, 0.6532, 0.3114], ["Ta", 0.3358, 0.1431, 0.8211], ["N", 0.5486, 0.5275, 0.8114], ["O", 0.7347, 0.153, 0.0922], ["N", 0.9042, 0.1364, 0.7514], ["O", 0.0812, 0.0872, 0.5239], ["N", 0.1096, 0.4733, 0.0191], ["N", 0.3033, 0.5345, 0.8836], ["Hf", 0.108, 0.1328, 0.1337], ["N", 0.3879, 0.2999, 0.9216], ["N", 0.1572, 0.8814, 0.6241], ["O", 0.0606, 0.053, 0.2941], ["O", 0.2686, 0.7901, 0.8477], ["O", 0.5066, 0.1017, 0.1736], ["Hf", 0.547, 0.2004, 0.0212], ["Hf", 0.5518, 0.5262, 0.2111], ["Hf", 0.621, 0.6324, 0.6681], ["Ta", 0.0389, 0.9956, 0.7228], ["N", 0.3837, 0.8703, 0.5261], ["Hf", 0.2128, 0.2326, 0.5858], ["Ta", 0.2754, 0.4065, 0.0348], ["N", 0.3876, 0.2387, 0.6807], ["Hf", 0.4837, 0.0737, 0.5711], ["O", 0.2418, 0.371, 0.4568], ["Hf", 0.6695, 0.0444, 0.2618], ["O", 0.5707, 0.6131, 0.0409], ["Hf", 0.498, 0.8105, 0.3857], ["O", 0.6885, 0.2243, 0.3139], ["O", 0.6472, 0.0137, 0.6485], ["Hf", 0.7985, 0.318, 0.1679], ["N", 0.1898, 0.6123, 0.4219], ["O", 0.7445, 0.3477, 0.799], ["O", 0.6729, 0.6724, 0.2521], ["O", 0.1329, 0.6375, 0.6644], ["O", 0.6825, 0.5045, 0.5266], ["O", 0.4255, 0.0046, 0.7416], ["Ta", 0.9532, 0.5657, 0.074], ["O", 0.6982, 0.8013, 0.7286], ["O", 0.3053, 0.7573, 0.081], ["O", 0.7228, 0.4464, 0.2907], ["Hf", 0.711, 0.5092, 0.9209], ["Hf", 0.399, 0.422, 0.7624], ["Hf", 0.8153, 0.6025, 0.3733], ["O", 0.1041, 0.8331, 0.3808], ["O", 0.7854, 0.5995, 0.7681], ["O", 0.6114, 0.3709, 0.0836], ["O", 0.7599, 0.9077, 0.9263], ["Ta", 0.9482, 0.1682, 0.4246]]}, "structure_after_r2scan": {"lattice_angstrom": [[10.776, 0.16, 0.098], [0.16, 10.815, -0.22], [0.098, -0.22, 10.856]], "sites_fractional": [["O", 0.9534, 0.2573, 0.2727], ["Hf", 0.9473, 0.8898, 0.2836], ["Hf", 0.2336, 0.9566, 0.4565], ["Hf", 0.4287, 0.6823, 0.9201], ["O", 0.5631, 0.2362, 0.5265], ["N", 0.9169, 0.867, 0.6512], ["O", 0.0643, 0.7834, 0.1482], ["Hf", 0.7596, 0.8978, 0.5435], ["Hf", 0.1375, 0.8331, 0.9813], ["Ta", 0.6519, 0.3439, 0.4405], ["O", 0.5025, 0.4108, 0.3589], ["N", 0.1732, 0.127, 0.7616], ["Hf", 0.0302, 0.7512, 0.5307], ["Hf", 0.3103, 0.7606, 0.6593], ["O", 0.0302, 0.6861, 0.9023], ["O", 0.4048, 0.0677, 0.9751], ["O", 0.813, 0.2752, 0.5214], ["O", 0.7912, 0.9104, 0.1799], ["Hf", 0.3559, 0.5184, 0.4323], ["N", 0.0007, 0.9366, 0.8828], ["Hf", 0.4008, 0.9402, 0.1087], ["Hf", 0.8632, 0.7726, 0.8325], ["O", 0.9851, 0.4223, 0.7577], ["O", 0.5943, 0.9863, 0.423], ["N", 0.9382, 0.5713, 0.2414], ["O", 0.3236, 0.1157, 0.4756], ["O", 0.6359, 0.1096, 0.8845], ["Ta", 0.8754, 0.3022, 0.6944], ["O", 0.3189, 0.8898, 0.2876], ["Hf", 0.8322, 0.0823, 0.9234], ["N", 0.8438, 0.0316, 0.4103], ["O", 0.2162, 0.412, 0.691], ["Hf", 0.1012, 0.484, 0.5418], ["O", 0.9382, 0.5743, 0.5147], ["O", 0.4038, 0.5818, 0.5995], ["N", 0.8075, 0.6733, 0.9941], ["N", 0.8731, 0.7845, 0.4112], ["Hf", 0.1208, 0.5299, 0.8292], ["O", 0.5521, 0.8826, 0.2161], ["O", 0.9528, 0.1699, 0.0352], ["N", 0.5248, 0.8451, 0.9824], ["O", 0.4806, 0.7594, 0.7506], ["Hf", 0.5852, 0.9288, 0.8188], ["O", 0.1955, 0.9955, 0.0681], ["O", 0.0288, 0.3051, 0.5486], ["N", 0.842, 0.4289, 0.0302], ["Hf", 0.2332, 0.721, 0.2624], ["O", 0.2243, 0.2656, 0.1269], ["O", 0.36, 0.49, 0.1577], ["Hf", 0.6731, 0.7781, 0.0902], ["O", 0.6409, 0.7473, 0.503], ["N", 0.418, 0.6519, 0.3142], ["Ta", 0.3344, 0.1416, 0.8239], ["N", 0.546, 0.5316, 0.8079], ["O", 0.7286, 0.1464, 0.0897], ["N", 0.9045, 0.1374, 0.7497], ["O", 0.0851, 0.0873, 0.5247], ["N", 0.1036, 0.4741, 0.0148], ["N", 0.3034, 0.5338, 0.8908], ["Hf", 0.0962, 0.1455, 0.1387], ["N", 0.3888, 0.301, 0.9255], ["N", 0.1611, 0.8792, 0.6196], ["O", 0.0638, 0.0518, 0.2929], ["O", 0.2681, 0.7878, 0.8471], ["O", 0.5035, 0.1009, 0.1787], ["Hf", 0.5418, 0.1972, 0.0275], ["Hf", 0.5521, 0.5232, 0.2101], ["Hf", 0.6231, 0.6341, 0.6661], ["Ta", 0.04, 0.9952, 0.7213], ["N", 0.3922, 0.8702, 0.5253], ["Hf", 0.216, 0.2322, 0.5892], ["Ta", 0.2718, 0.4094, 0.0383], ["N", 0.3896, 0.2311, 0.6842], ["Hf", 0.4869, 0.073, 0.5742], ["O", 0.2455, 0.3698, 0.4618], ["Hf", 0.6671, 0.0426, 0.2623], ["O", 0.5681, 0.611, 0.0427], ["Hf", 0.5088, 0.8042, 0.3818], ["O", 0.6971, 0.2212, 0.3108], ["O", 0.6469, 0.0153, 0.6527], ["Hf", 0.801, 0.3098, 0.1618], ["N", 0.1851, 0.6112, 0.4208], ["O", 0.7432, 0.3486, 0.796], ["O", 0.6652, 0.6742, 0.2559], ["O", 0.126, 0.6371, 0.665], ["O", 0.6804, 0.5025, 0.5279], ["O", 0.4235, 0.0004, 0.7425], ["Ta", 0.9461, 0.5654, 0.0718], ["O", 0.7023, 0.8027, 0.7244], ["O", 0.3057, 0.7588, 0.0787], ["O", 0.7266, 0.4445, 0.2918], ["Hf", 0.7118, 0.5113, 0.9131], ["Hf", 0.402, 0.4173, 0.7696], ["Hf", 0.8116, 0.6053, 0.3758], ["O", 0.1085, 0.8337, 0.3789], ["O", 0.7833, 0.5988, 0.764], ["O", 0.6044, 0.3643, 0.0932], ["O", 0.7589, 0.9095, 0.9256], ["Ta", 0.9537, 0.1642, 0.4223]]}, "run_times": ["r²SCAN and HSE06 on the channel's crystal in our DFT code (8 atoms): 8 s on 16 vCPUs (Intel Xeon).", "melt, quench and vibrations of the glass with PET-MAD, 6 runs (99 atoms): 2,297 to 2,352 s each on 4 vCPUs (AMD EPYC).", "r²SCAN relaxation of the glass in our DFT code, 6 runs (99 atoms): 277 to 513 s each on 16 vCPUs (Intel Xeon).", "levels of the glass in our DFT code, once with HSE06 and twice with dielectric-dependent PBE0, 6 runs (99 atoms): 551 to 1,464 s each on 16 vCPUs (Intel Xeon).", "melt and quench of the insulator on the channel with PET-MAD, 10 runs (277 atoms): 806 to 3,951 s each on 16 vCPUs (AMD EPYC, Intel Xeon).", "r²SCAN relaxation of the stack in our DFT code, 10 runs (373 atoms): 247 to 814 s each on 16 vCPUs (Intel Xeon)."]}